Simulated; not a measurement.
{"film": "amorphous SiO₂ of ordinary density, built by bond switching", "guest": "Rb", "method": "Plane-wave PAW DFT in our DFT code, at Γ, in fixed periodic cells with one added atom of the guest. Many starts were proposed by a learned potential, and r²SCAN found every structure here, with a cutoff of 330 eV, coarse grids and a held total spin. Energies are single points at those structures, with a free spin and the program's search for lower electronic states, in r²SCAN, r²SCAN+rVV10 and PBEsol at 570 eV, and in HSE06 and DD-PBE0 at 510 eV. (The cutoffs are smooth, and the program's warnings quote their upper ends, 10% higher.) Another method may prefer another site, spin or path than r²SCAN's. DD-PBE0 is PBE0 with 1/ε∞ of exact exchange, here 0.47. A full shell with a wide gap was tested for a magnetic state only in r²SCAN. There is no spin–orbit coupling, and no thermal or zero-point term. A cell's highest filled and lowest empty Kohn–Sham levels are given where they lie at the guest, shifted for its images, which can put them outside the gap.", "cells": "The film is modelled by 5 periodic cells, with no surface, which were chosen from 12 for a low energy and a wide gap. Each was built from chosen groups, with no dangling bond, by Wooten, Winer and Weaire's bond switching on our own rough springs, at a chosen 2.2 g/cm³, so its chemistry is assumed, and a deposited film has more defects. The learned potential PET-MAD-S 1.6 then relaxed each, with or without a brief anneal, and kept whichever of 50 or more local disturbances lowered it, and r²SCAN+rVV10 relaxed it to zero stress. This record uses 2 of them.", "check_against_measurements": "We found no measured energy of solution or charge level to check these against. Ten ions' bonds in silica, two silicate glasses and As₂Se₃ were a mean of 3.7% from those in X-ray absorption, and mostly too long, which missed our mark of 3%. The measured ions have compensating charges nearby, which these lack, and six are in a glass of another composition.", "known_errors": "Cells scatter by a median 0.14 eV, and in 10 trials another seed's first search moved the stablest energy by a mean of 0.15 eV (each about 6% of a typical one), and at worst by 0.65 eV. In cells four times as large, 9 energies at charge +1 moved by a mean of 0.02 eV (about 1%), 16 at +2 by 0.10 eV (2%), and 10 at higher charges by 0.25 eV (5%), and at worst by 0.53 eV. About a tenth of charged sites have a potential that is centred away from the guest, and can be further off. VASP's r²SCAN, at the same structures, differed from 21 energies of solution by a mean of 0.04 eV (1.5%). A search twice as hard found a site over 0.1 eV lower for 16 of 81 charges, and ended that much higher for 3. Real films have rarer and deeper sites, and other defects, than a few small cells do, and their density may differ.", "film_alone": {"atoms_in_a_cell": {"Si": 36, "O": 72}, "density_g_per_cm3": 2.27, "r²SCAN_permittivity_at_Γ_as_a_median_of_three_cells": {"static": 3.81, "optical": 2.13}, "gap_at_Γ_eV": {"r²SCAN": 6.45, "r²SCAN+rVV10": 6.32, "PBEsol": 5.72, "HSE06": 7.55, "DD-PBE0": 10.63}}, "definitions": "An energy of solution is that of moving one atom from its own crystal (bcc Rb, relaxed in each semilocal method on a dense mesh), or from the vacuum, to the lowest site found in a cell. Any electrons go to or from the middle of that method's gap. A real contact sets another Fermi level, and each eV higher adds the charge × 1 eV, so a negative energy needn't mean that the metal dissolves. A charge is the whole cell's, and needn't be the guest's oxidation state. Its images are corrected by Kumagai and Oba's scheme. Charges from 0 to +1 were tried. A learned potential relaxed over 100 starts in a cell, in its voids and its bonds, and at each charge r²SCAN relaxed the lowest few and some others. The guest replaces no atom, so a slow reaction with the film could end lower. A charge has values only if r²SCAN leaves no loose electron, hole or spin in the film in at least half of the cells, though the film's own bonds may take up or give a pair of electrons. A level under 0 or over the gap lies in a band. Two of the film's atoms count as bonded up to 0.33 Å over their covalent radii's sum, unless both are Si, Ge, B or P and they share two or more N, O or C neighbours. A bond is listed as broken or made only if their distance also changes by over 0.5 Å, and a metal's contacts with metals, Si or Ge aren't listed.", "stablest_charge_at_mid-gap": {"r²SCAN": "+1", "r²SCAN+rVV10": "+1", "PBEsol": "+1", "HSE06": "+1", "DD-PBE0": "+1"}, "its_mean_energy_of_solution_eV": {"from_its_crystal": {"r²SCAN": -2.55, "r²SCAN+rVV10": -2.79, "PBEsol": -2.31}, "from_the_free_atom": {"r²SCAN": -3.29, "r²SCAN+rVV10": -3.61, "PBEsol": -3.15, "HSE06": -3.35, "DD-PBE0": -3.79}}, "references'_moments_μB": {"the_free_atom": 1.0}, "methods_agree_on": {"the_sign_from_its_crystal": true, "the_sign_from_the_free_atom": true}, "by_charge": {"+1": {"mean_from_its_crystal_eV": {"r²SCAN": -2.55, "r²SCAN+rVV10": -2.79, "PBEsol": -2.31}, "mean_from_the_free_atom_eV": {"r²SCAN": -3.29, "r²SCAN+rVV10": -3.61, "PBEsol": -3.15, "HSE06": -3.35, "DD-PBE0": -3.79}, "r²SCAN_lowest_sites": {"cell 1": {"from_its_crystal_eV": -2.56, "charge_correction_in_that_eV": 0.48, "film's_bonds_changed": "none", "neighbours_Å": "O 2.83, O 2.95, O 2.98, O 3.06, O 3.08, O 3.25, O 3.42", "guest's_Bader_charge_e": 0.93, "cell's_moment_μB": 0, "atoms_within_3.6_Å_of_the_guest_xyz": "O -1.30 2.45 0.54; O 2.35 -1.61 0.78; O -1.34 -1.89 -1.86; O 1.14 -2.51 -1.35; O 2.24 0.45 -2.07; O -0.01 2.81 -1.63; O 2.85 1.89 0.01; O -1.27 1.49 2.86"}, "cell 2": {"from_its_crystal_eV": -2.54, "charge_correction_in_that_eV": 0.51, "film's_bonds_changed": "none", "neighbours_Å": "O 2.96, O 3.03, O 3.15, O 3.22, O 3.40, O 3.43", "guest's_Bader_charge_e": 0.94, "cell's_moment_μB": 0, "atoms_within_3.6_Å_of_the_guest_xyz": "O 0.30 -0.99 2.78; O -0.39 -1.98 -2.27; O -2.01 2.33 0.69; O -1.86 -1.85 1.88; O 1.34 -3.05 -0.65; O 2.96 -1.18 -1.26; O -3.18 1.00 -1.13"}}}}, "charges_with_no_value": {"0": "In r²SCAN an electron lies in the film, away from the guest, in most or all of the cells."}, "run_times": ["the guest's starting places, by geometry alone, 2 runs: 8 to 10 s each on 4 vCPUs (AMD EPYC 9755).", "relaxations with a learned potential, and not DFT, 8 runs (109 atoms): 5 to 36 s each on one shared H100.", "relaxations at each charge, in r²SCAN at the searches' cutoff, in our DFT code, 2 runs (109 atoms): 27 to 37 s each on one H100.", "single points in r²SCAN, then r²SCAN+rVV10, then PBEsol, with the search for lower states, in our DFT code, 4 runs (108 to 109 atoms): 51 to 88 s each on 8 vCPUs (AMD EPYC, AMD EPYC 9755).", "single points in HSE06, then DD-PBE0, with the search for lower states, in our DFT code, 2 runs (108 atoms): 14 to 21 s each on one H200.", "single points in HSE06, then DD-PBE0, with the search for lower states, in our DFT code, 2 runs (109 atoms): 15 to 33 s each on one H100.", "relaxations of the film with the guest taken out, in r²SCAN at the searches' cutoff, in our DFT code, 2 runs (108 atoms): 34 to 50 s each on 4 vCPUs (AMD EPYC 9755).", "the free atom in r²SCAN, in our DFT code (1 atoms): 24 s on 8 vCPUs (AMD EPYC).", "the free atom in r²SCAN+rVV10, in our DFT code (1 atoms): 31 s on 8 vCPUs (AMD EPYC).", "the free atom in PBEsol, in our DFT code (1 atoms): 10 s on 8 vCPUs (AMD EPYC).", "the free atom in HSE06, in our DFT code (1 atoms): 27 s on 8 vCPUs (AMD EPYC).", "the free atom in DD-PBE0, in our DFT code (1 atoms): 44 s on 8 vCPUs (AMD EPYC).", "the guest's own crystal, relaxed in r²SCAN, in our DFT code (1 atoms): 12 s on 8 vCPUs (AMD EPYC).", "the guest's own crystal, relaxed in r²SCAN+rVV10, in our DFT code (1 atoms): 15 s on 8 vCPUs (AMD EPYC).", "the guest's own crystal, relaxed in PBEsol, in our DFT code (1 atoms): 9 s on 8 vCPUs (AMD EPYC)."]}